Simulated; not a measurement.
{"material": "Si₀.₅₉₃₇₅Ge₀.₄₀₆₂₅/Si₀.₃₇₅Ge₀.₆₂₅ on Si₀.₇₅Ge₀.₂₅(001)", "family": "junctions of silicon, germanium and tin", "design": {"substrate": "Si0.75Ge0.25", "face": "001", "first": "Si0.59375Ge0.40625", "second": "Si0.375Ge0.625"}, "junction": "Si₀.₅₉₃₇₅Ge₀.₄₀₆₂₅/Si₀.₃₇₅Ge₀.₆₂₅ on Si₀.₇₅Ge₀.₂₅(001)", "substrate": "Si0.75Ge0.25", "face": "001", "method": "VASP. Each layer is strained to the substrate's lattice and relaxed in r²SCAN+rVV10. Its band edges are HSE06's, plus the shift that spin–orbit coupling gives the valence edge in r²SCAN. A superlattice of the two, relaxed in r²SCAN, lines them up. An alloy's conduction edge is the centre of its lowest unfolded valley. Its valence edge comes from the centre of its cell's three top levels, split again by the standard three-band formula, with its parents' calculated splitting under this strain and the cell's own strength of spin–orbit coupling.", "check_against_measurements": {"summary": "Against 19 measured junctions on (001), the barrier for holes missed by 0.10 eV on average, which passed narrowly. Most were measured by only one laboratory each, 17 have pure silicon as one side, and only three differ in tin, by up to 10%. The four barriers for electrons all join silicon to alloys with at most 35% germanium, so those in germanium-rich or tin alloys are unchecked, as are junctions of germanium with its tin alloys, the (110) face and the gaps.", "properties": {"barrier for holes": {"bar": "met", "least_change_taken_as_resolved": "0.2 eV"}, "barrier for electrons": {"bar": "missed, with only four measured junctions against the six needed, though those were 0.05 eV off on average", "least_change_taken_as_resolved": "0.2 eV"}}}, "limits": "The atoms are at rest and the interfaces abrupt. Each layer is taken as coherent and uniform, whether or not it could be grown so. This method's gaps are mostly too small, by up to about 0.3 eV in cubic III–V compounds, 0.5 in cubic II–VI ones and 0.9 in ZnO, so it can close a narrow gap that is really open. Against the centre of the top levels in cells of 256 atoms, in r²SCAN without spin–orbit coupling, an alloy's valence edge was mostly within 0.04 eV, but up to 0.12 too low in alloys of very unlike anions, whose highest, partly localised level lay up to 0.18 above it. The small cell also mixes the valleys, so the conduction edge can lie 0.3 eV above the cell's lowest level, and is then uncertain by about 0.1.", "definition": "A barrier is the step in energy that a carrier meets in passing from the first layer into the second, as the mean of the superlattice's two interfaces. For electrons it is the second layer's conduction edge less the first's, and for holes the first layer's valence edge less the second's.", "barriers_eV": {"HSE06": {"electrons": 0.09, "holes": -0.21}, "HSE06 with spin–orbit coupling": {"electrons": 0.09, "holes": -0.227}}, "alignment_as_calculated": "of type II, with electrons in the first layer and holes in the second, whose edges lie 0.72 eV apart, though its smaller barrier is near enough to zero for the method's error to change the type", "first_layer": {"material": "Si0.59375Ge0.40625", "cell": "one special quasirandom structure of 32 atoms", "unstrained_a_by_Vegards_law_A": 5.521, "mean_strain_in_plane_percent": -0.63, "strain_along_growth_axis_percent": 0.23, "mean_tensile_stress_in_plane_GPa": -0.8, "mean_bond_lengths_A": {"Ge–Ge": 2.426, "Si–Ge": 2.39, "Si–Si": 2.352}, "band_gap_eV": {"HSE06": 1.004, "HSE06 with spin–orbit coupling": 0.951}, "HSE06_valleys_above_conduction_edge_eV": {"Δ": [0.0, 0.0, 0.05], "X": [0.12, 0.12, 0.15], "L": [0.61, 0.6, 0.62, 0.6], "Γ": [1.83]}, "splitting_of_top_two_valence_bands_from_its_parents_under_this_strain_eV": 0.048, "small_cells_own_highest_level_above_the_valence_edge_eV": 0.005, "structure_before_relaxing": {"cell_A": [[7.758, 0.0, 0.0], [0.0, 7.758, 0.0], [0.0, 0.0, 11.108]], "symbols": ["Ge", "Si", "Si", "Si", "Ge", "Ge", "Si", "Si", "Ge", "Si", "Si", "Si", "Si", "Si", "Si", "Ge", "Ge", "Si", "Ge", "Si", "Si", "Ge", "Ge", "Ge", "Si", "Si", "Si", "Ge", "Si", "Ge", "Ge", "Si"], "positions_A": [[0.0, 0.0, 0.694], [1.94, 0.0, 2.083], [1.94, 1.94, 3.471], [0.0, 1.94, 4.86], [0.0, 0.0, 6.248], [1.94, 0.0, 7.637], [1.94, 1.94, 9.025], [0.0, 1.94, 10.414], [0.0, 3.879, 0.694], [1.94, 3.879, 2.083], [1.94, 5.819, 3.471], [0.0, 5.819, 4.86], [0.0, 3.879, 6.248], [1.94, 3.879, 7.637], [1.94, 5.819, 9.025], [0.0, 5.819, 10.414], [3.879, 0.0, 0.694], [5.819, 0.0, 2.083], [5.819, 1.94, 3.471], [3.879, 1.94, 4.86], [3.879, 0.0, 6.248], [5.819, 0.0, 7.637], [5.819, 1.94, 9.025], [3.879, 1.94, 10.414], [3.879, 3.879, 0.694], [5.819, 3.879, 2.083], [5.819, 5.819, 3.471], [3.879, 5.819, 4.86], [3.879, 3.879, 6.248], [5.819, 3.879, 7.637], [5.819, 5.819, 9.025], [3.879, 5.819, 10.414]]}, "structure_after_relaxing": {"cell_A": [[7.758, 0.0, 0.0], [0.0, 7.758, 0.0], [0.0, 0.0, 11.068]], "symbols": ["Ge", "Si", "Si", "Si", "Ge", "Ge", "Si", "Si", "Ge", "Si", "Si", "Si", "Si", "Si", "Si", "Ge", "Ge", "Si", "Ge", "Si", "Si", "Ge", "Ge", "Ge", "Si", "Si", "Si", "Ge", "Si", "Ge", "Ge", "Si"], "positions_A": [[0.015, 0.026, 0.717], [1.936, 0.003, 2.131], [1.95, 1.948, 3.464], [0.032, 1.971, 4.826], [0.014, -0.007, 6.171], [1.965, -0.0, 7.629], [1.919, 1.971, 8.988], [0.029, 1.945, 10.372], [0.01, 3.854, 0.723], [1.964, 3.878, 2.105], [1.92, 5.812, 3.443], [0.009, 5.786, 4.804], [0.038, 3.886, 6.194], [1.937, 3.878, 7.6], [1.971, 5.786, 8.982], [0.033, 5.814, 10.364], [3.865, -0.031, 0.724], [5.823, -0.02, 2.1], [5.808, 1.951, 3.471], [3.846, 1.944, 4.853], [3.865, 0.025, 6.196], [5.793, 0.004, 7.576], [5.841, 1.948, 9.009], [3.848, 1.973, 10.4], [3.868, 3.907, 0.729], [5.795, 3.9, 2.075], [5.84, 5.808, 3.448], [3.872, 5.816, 4.832], [3.843, 3.855, 6.215], [5.822, 3.874, 7.546], [5.784, 5.809, 9.002], [3.845, 5.786, 10.393]]}}, "second_layer": {"material": "Si0.375Ge0.625", "cell": "one special quasirandom structure of 32 atoms", "unstrained_a_by_Vegards_law_A": 5.568, "mean_strain_in_plane_percent": -1.47, "strain_along_growth_axis_percent": 0.82, "mean_tensile_stress_in_plane_GPa": -2.2, "mean_bond_lengths_A": {"Ge–Ge": 2.424, "Si–Ge": 2.383, "Si–Si": 2.351}, "band_gap_eV": {"HSE06": 0.883, "HSE06 with spin–orbit coupling": 0.814}, "HSE06_valleys_above_conduction_edge_eV": {"Δ": [0.0, 0.0, 0.18], "X": [0.13, 0.12, 0.27], "L": [0.41, 0.38, 0.41, 0.42], "Γ": [1.35]}, "splitting_of_top_two_valence_bands_from_its_parents_under_this_strain_eV": 0.09, "small_cells_own_highest_level_above_the_valence_edge_eV": -0.001, "structure_before_relaxing": {"cell_A": [[7.758, 0.0, 0.0], [0.0, 7.758, 0.0], [0.0, 0.0, 11.292]], "symbols": ["Si", "Ge", "Ge", "Ge", "Ge", "Ge", "Si", "Ge", "Si", "Ge", "Si", "Ge", "Ge", "Ge", "Ge", "Ge", "Si", "Si", "Si", "Ge", "Ge", "Ge", "Ge", "Si", "Si", "Ge", "Ge", "Si", "Ge", "Si", "Ge", "Si"], "positions_A": [[0.0, 0.0, 0.706], [1.94, 0.0, 2.117], [1.94, 1.94, 3.529], [0.0, 1.94, 4.94], [0.0, 0.0, 6.352], [1.94, 0.0, 7.764], [1.94, 1.94, 9.175], [0.0, 1.94, 10.587], [0.0, 3.879, 0.706], [1.94, 3.879, 2.117], [1.94, 5.819, 3.529], [0.0, 5.819, 4.94], [0.0, 3.879, 6.352], [1.94, 3.879, 7.764], [1.94, 5.819, 9.175], [0.0, 5.819, 10.587], [3.879, 0.0, 0.706], [5.819, 0.0, 2.117], [5.819, 1.94, 3.529], [3.879, 1.94, 4.94], [3.879, 0.0, 6.352], [5.819, 0.0, 7.764], [5.819, 1.94, 9.175], [3.879, 1.94, 10.587], [3.879, 3.879, 0.706], [5.819, 3.879, 2.117], [5.819, 5.819, 3.529], [3.879, 5.819, 4.94], [3.879, 3.879, 6.352], [5.819, 3.879, 7.764], [5.819, 5.819, 9.175], [3.879, 5.819, 10.587]]}, "structure_after_relaxing": {"cell_A": [[7.758, 0.0, 0.0], [0.0, 7.758, 0.0], [0.0, 0.0, 11.227]], "symbols": ["Si", "Ge", "Ge", "Ge", "Ge", "Ge", "Si", "Ge", "Si", "Ge", "Si", "Ge", "Ge", "Ge", "Ge", "Ge", "Si", "Si", "Si", "Ge", "Ge", "Ge", "Ge", "Si", "Si", "Ge", "Ge", "Si", "Ge", "Si", "Ge", "Si"], "positions_A": [[-0.025, 0.002, 0.729], [1.95, -0.031, 2.078], [1.943, 1.944, 3.484], [-0.035, 1.941, 4.878], [0.005, 0.003, 6.32], [1.952, 0.028, 7.754], [1.969, 1.937, 9.169], [0.022, 1.939, 10.553], [0.003, 3.879, 0.713], [1.951, 3.911, 2.075], [1.968, 5.814, 3.505], [0.023, 5.816, 4.884], [-0.026, 3.876, 6.339], [1.951, 3.853, 7.754], [1.966, 5.823, 9.174], [-0.012, 5.82, 10.576], [3.904, 0.004, 0.683], [5.808, 0.023, 2.073], [5.814, 1.915, 3.456], [3.913, 1.941, 4.877], [3.874, -0.024, 6.285], [5.807, -0.008, 7.73], [5.788, 1.966, 9.139], [3.859, 1.94, 10.552], [3.877, 3.876, 0.666], [5.808, 3.853, 2.071], [5.79, 5.843, 3.479], [3.858, 5.816, 4.883], [3.905, 3.902, 6.305], [5.807, 3.886, 7.73], [5.792, 5.792, 9.145], [3.891, 5.82, 10.574]]}}, "superlattice_before_relaxing": {"cell_A": [[7.758, 0.0, 0.0], [0.0, 7.758, 0.0], [0.0, 0.0, 33.442]], "symbols": ["Ge", "Si", "Si", "Si", "Ge", "Ge", "Si", "Si", "Ge", "Si", "Si", "Si", "Si", "Si", "Si", "Ge", "Ge", "Si", "Ge", "Si", "Si", "Ge", "Ge", "Ge", "Si", "Si", "Si", "Ge", "Si", "Ge", "Ge", "Si", "Ge", "Si", "Si", "Si", "Ge", "Si", "Si", "Si", "Ge", "Si", "Ge", "Si", "Si", "Si", "Si", "Ge", "Si", "Ge", "Ge", "Ge", "Ge", "Ge", "Si", "Ge", "Si", "Ge", "Si", "Ge", "Ge", "Ge", "Ge", "Ge", "Si", "Si", "Si", "Ge", "Ge", "Ge", "Ge", "Si", "Si", "Ge", "Ge", "Si", "Ge", "Si", "Ge", "Si", "Si", "Ge", "Ge", "Ge", "Si", "Ge", "Si", "Ge", "Si", "Si", "Si", "Ge", "Si", "Ge", "Ge", "Si"], "positions_A": [[0.015, 0.026, 0.717], [1.936, 0.003, 2.131], [1.95, 1.948, 3.464], [0.032, 1.971, 4.826], [0.014, 7.751, 6.171], [1.965, 7.758, 7.629], [1.919, 1.971, 8.988], [0.029, 1.945, 10.372], [0.01, 3.854, 0.723], [1.964, 3.878, 2.105], [1.92, 5.812, 3.443], [0.009, 5.786, 4.804], [0.038, 3.886, 6.194], [1.937, 3.878, 7.6], [1.971, 5.786, 8.982], [0.033, 5.814, 10.364], [3.865, 7.728, 0.724], [5.823, 7.739, 2.1], [5.808, 1.951, 3.471], [3.846, 1.944, 4.853], [3.865, 0.025, 6.196], [5.793, 0.004, 7.576], [5.841, 1.948, 9.009], [3.848, 1.973, 10.4], [3.868, 3.907, 0.729], [5.795, 3.9, 2.075], [5.84, 5.808, 3.448], [3.872, 5.816, 4.832], [3.843, 3.855, 6.215], [5.822, 3.874, 7.546], [5.784, 5.809, 9.002], [3.845, 5.786, 10.393], [0.015, 0.026, 11.785], [1.936, 0.003, 13.198], [1.95, 1.948, 14.532], [0.032, 1.971, 15.893], [0.01, 3.854, 11.791], [1.964, 3.878, 13.173], [1.92, 5.812, 14.511], [0.009, 5.786, 15.872], [3.865, 7.728, 11.792], [5.823, 7.739, 13.167], [5.808, 1.951, 14.538], [3.846, 1.944, 15.921], [3.868, 3.907, 11.796], [5.795, 3.9, 13.142], [5.84, 5.808, 14.516], [3.872, 5.816, 15.899], [7.734, 0.002, 17.331], [1.95, 7.728, 18.68], [1.943, 1.944, 20.085], [7.723, 1.941, 21.479], [0.005, 0.003, 22.922], [1.952, 0.028, 24.356], [1.969, 1.937, 25.77], [0.022, 1.939, 27.155], [0.003, 3.879, 17.314], [1.951, 3.911, 18.677], [1.968, 5.814, 20.106], [0.023, 5.816, 21.486], [7.733, 3.876, 22.941], [1.951, 3.853, 24.356], [1.966, 5.823, 25.776], [7.746, 5.82, 27.178], [3.904, 0.004, 17.284], [5.808, 0.023, 18.674], [5.814, 1.915, 20.058], [3.913, 1.941, 21.479], [3.874, 7.735, 22.886], [5.807, 7.751, 24.331], [5.788, 1.966, 25.74], [3.859, 1.94, 27.154], [3.877, 3.876, 17.268], [5.808, 3.853, 18.672], [5.79, 5.843, 20.081], [3.858, 5.816, 21.484], [3.905, 3.902, 22.906], [5.807, 3.886, 24.332], [5.792, 5.792, 25.747], [3.891, 5.82, 27.175], [7.734, 0.002, 28.558], [1.95, 7.728, 29.907], [1.943, 1.944, 31.312], [7.723, 1.941, 32.706], [0.003, 3.879, 28.541], [1.951, 3.911, 29.904], [1.968, 5.814, 31.333], [0.023, 5.816, 32.713], [3.904, 0.004, 28.511], [5.808, 0.023, 29.902], [5.814, 1.915, 31.285], [3.913, 1.941, 32.706], [3.877, 3.876, 28.495], [5.808, 3.853, 29.899], [5.79, 5.843, 31.308], [3.858, 5.816, 32.712]]}, "superlattice_after_relaxing": {"cell_A": [[7.758, 0.0, 0.0], [0.0, 7.758, 0.0], [0.0, 0.0, 33.442]], "symbols": ["Ge", "Si", "Si", "Si", "Ge", "Ge", "Si", "Si", "Ge", "Si", "Si", "Si", "Si", "Si", "Si", "Ge", "Ge", "Si", "Ge", "Si", "Si", "Ge", "Ge", "Ge", "Si", "Si", "Si", "Ge", "Si", "Ge", "Ge", "Si", "Ge", "Si", "Si", "Si", "Ge", "Si", "Si", "Si", "Ge", "Si", "Ge", "Si", "Si", "Si", "Si", "Ge", "Si", "Ge", "Ge", "Ge", "Ge", "Ge", "Si", "Ge", "Si", "Ge", "Si", "Ge", "Ge", "Ge", "Ge", "Ge", "Si", "Si", "Si", "Ge", "Ge", "Ge", "Ge", "Si", "Si", "Ge", "Ge", "Si", "Ge", "Si", "Ge", "Si", "Si", "Ge", "Ge", "Ge", "Si", "Ge", "Si", "Ge", "Si", "Si", "Si", "Ge", "Si", "Ge", "Ge", "Si"], "positions_A": [[-0.002, -0.002, 0.73], [1.938, 0.004, 2.117], [1.95, 1.951, 3.449], [0.034, 1.974, 4.818], [0.016, 7.751, 6.167], [1.966, 7.76, 7.631], [1.92, 1.974, 8.992], [0.034, 1.948, 10.378], [-0.006, 3.879, 0.713], [1.969, 3.875, 2.073], [1.924, 5.807, 3.427], [0.016, 5.782, 4.799], [0.041, 3.885, 6.191], [1.937, 3.877, 7.601], [1.973, 5.784, 8.985], [0.036, 5.814, 10.371], [3.88, 7.723, 0.725], [5.819, 7.726, 2.119], [5.808, 1.954, 3.465], [3.843, 1.946, 4.846], [3.861, 0.028, 6.194], [5.792, 0.005, 7.576], [5.842, 1.95, 9.015], [3.846, 1.978, 10.41], [3.883, 3.908, 0.695], [5.788, 3.911, 2.074], [5.834, 5.803, 3.465], [3.863, 5.813, 4.837], [3.84, 3.852, 6.216], [5.823, 3.874, 7.546], [5.783, 5.808, 9.007], [3.843, 5.782, 10.404], [0.021, 0.029, 11.788], [1.936, 0.003, 13.212], [1.947, 1.937, 14.561], [0.023, 1.939, 15.925], [0.016, 3.854, 11.804], [1.958, 3.879, 13.208], [1.914, 5.824, 14.544], [-0.013, 5.823, 15.898], [3.861, 7.729, 11.798], [5.825, 7.743, 13.158], [5.812, 1.94, 14.545], [3.857, 1.933, 15.935], [3.863, 3.908, 11.821], [5.801, 3.898, 13.156], [5.847, 5.821, 14.505], [3.894, 5.828, 15.897], [7.738, -0.008, 17.268], [1.936, 7.724, 18.661], [1.932, 1.948, 20.062], [7.723, 1.942, 21.472], [0.005, 0.003, 22.915], [1.954, 0.028, 24.349], [1.969, 1.936, 25.769], [0.021, 1.938, 27.159], [0.001, 3.89, 17.247], [1.939, 3.915, 18.646], [1.962, 5.812, 20.089], [0.024, 5.815, 21.478], [7.732, 3.876, 22.936], [1.953, 3.852, 24.35], [1.966, 5.823, 25.776], [7.745, 5.82, 27.186], [3.901, 0.018, 17.295], [5.824, 0.022, 18.649], [5.827, 1.916, 20.034], [3.914, 1.941, 21.45], [3.874, 7.736, 22.869], [5.805, 7.75, 24.324], [5.787, 1.966, 25.738], [3.859, 1.94, 27.154], [3.881, 3.865, 17.264], [5.822, 3.857, 18.646], [5.797, 5.844, 20.062], [3.859, 5.816, 21.463], [3.905, 3.901, 22.89], [5.805, 3.886, 24.326], [5.79, 5.791, 25.746], [3.891, 5.818, 27.178], [7.731, 0.003, 28.572], [1.958, 7.729, 29.914], [1.953, 1.938, 31.334], [7.722, 1.932, 32.713], [0.003, 3.876, 28.554], [1.954, 3.907, 29.92], [1.975, 5.819, 31.344], [0.023, 5.824, 32.71], [3.906, 0.005, 28.511], [5.799, 0.025, 29.917], [5.802, 1.915, 31.308], [3.913, 1.954, 32.759], [3.875, 3.875, 28.501], [5.804, 3.849, 29.911], [5.781, 5.841, 31.321], [3.857, 5.801, 32.743]]}, "run_times": ["r²SCAN+rVV10 relaxation of a strained layer in VASP, 2 runs (32 atoms): 458 to 1,881 s each on 16 vCPUs (AMD EPYC).", "r²SCAN and HSE06 levels of a strained layer in VASP, 2 runs (32 atoms): 1,633 to 1,753 s each on 16 vCPUs (AMD EPYC).", "r²SCAN levels of a strained layer, without and with spin–orbit coupling, in VASP, 2 runs (32 atoms): 369 to 720 s each on 16 vCPUs (AMD EPYC).", "r²SCAN relaxation of the superlattice in VASP (96 atoms): 611 s on 60 vCPUs (Intel Xeon)."]}